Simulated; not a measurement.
{"formula": "MgHfAgIn", "space_group": "P4mm", "property": "relaxed structure and formation energy", "method": {"name": "r²SCAN", "program": "dft", "known_error": "On alloys and other crystals with few anions or none in our tests, it missed measured formation enthalpies by 0.05 eV per atom and volumes by 1.5% on average. Its competing phases and elements may have used any of our builds. Put on one zero, their energies agreed within 0.13 meV per atom in nine of ten, but about one magnetic run in fifty ended in another state."}, "notes": ["A learned potential took the relaxation's first steps, and DFT finished it. No distortion of lower symmetry was looked for, except any that an order of spins or orbitals brings, so the crystal may be unstable against one.", "The values with spin–orbit coupling rest on a further run, with no atom moved. All the others leave it out.", "The hull is built from a list of measured and predicted phases of these elements, in the same method. Most of those were relaxed by a learned potential and then loosely by DFT, which in a few left the potential's cell as it was.", "In our tests the cohesive energies of 22 transition metals missed by 0.4 eV per atom on average, and a compound carries its elements' errors in proportion.", "The states at the Fermi level are averaged over about 0.1 eV.", "Our list of phases has no other structure of this formula, so none was compared."], "structure": {"cell": {"a": 3.193, "c": 7.899}, "sites": [["Mg", "1a", 0, 0, 0], ["Hf", "1a", 0, 0, 0.4593], ["Ag", "1b", 0.5, 0.5, 0.2147], ["In", "1b", 0.5, 0.5, 0.7262]], "relaxed_in": "r²SCAN", "before_relaxation": {"source": "a calculated one from the Alexandria database", "space_group": "P4mm", "cell": {"a": 3.212, "c": 7.963}, "sites": [["Mg", "1a", 0, 0, 0], ["Hf", "1a", 0, 0, 0.4614], ["Ag", "1b", 0.5, 0.5, 0.2171], ["In", "1b", 0.5, 0.5, 0.728]]}}, "values": {"formation_energy_eV_per_atom": -0.137, "energy_above_hull_meV_per_atom": 97, "cohesive_energy_eV_per_atom": 3.47, "band_gap_eV": 0.0, "states_at_fermi_level_per_eV_per_atom": 0.5, "unenhanced_sommerfeld_coefficient_mJ_per_K2_per_mol_of_atoms": 1.18, "density_g_per_cm3": 8.77, "volume_Å3_per_atom": 20.13, "magnetic_order": "none", "formation_energy_with_spin_orbit_eV_per_atom": -0.138, "band_gap_with_spin_orbit_eV": 0.0, "states_at_fermi_level_with_spin_orbit_per_eV_per_atom": 0.5, "dimensions_of_bonding": 3, "is_polar": true, "nearest_neighbours_Å": {"Mg–Ag": 2.82, "Hf–Ag": 2.97, "Hf–In": 3.09}, "neighbours": {"Mg": "4 Ag at 2.82 Å, 4 In at 3.13 Å and 4 Mg at 3.19 Å", "Hf": "4 Ag at 2.97 Å, 4 In at 3.09 Å and 4 Hf at 3.19 Å", "Ag": "4 Mg at 2.82 Å, 4 Hf at 2.97 Å and 4 Ag at 3.19 Å [distorted cuboctahedron]", "In": "4 Hf at 3.09 Å, 4 Mg at 3.13 Å and 4 In at 3.19 Å [cuboctahedron]"}, "shortest_distances_of_other_pairs_Å": {"Mg–Hf": 3.63, "Ag–In": 3.86}, "lowest_mixture_of_other_formulas": [{"formula": "MgAg", "space_group": "Pm-3m", "share_of_atoms": 0.5, "formation_energy_eV_per_atom": -0.211, "structure_is_from": "the Materials Project"}, {"formula": "HfIn", "space_group": "P4/mmm", "share_of_atoms": 0.5, "formation_energy_eV_per_atom": -0.257, "structure_is_by_analogy": true}], "energy_above_that_mixture_meV_per_atom": 97}, "notes_on_the_results": {"notes": ["The formation energy is relative to hcp Mg, hcp Hf, fcc Ag and tetragonal In.", "No lower state came from starting with parallel or opposed spins. The first, coarse run had moments, which died in the relaxation."]}, "run_times": {"relaxation_and_ground_state": ["The learned potential PET-MAD, first guess at the structure, which DFT may not use (4 atoms): 14 s on 4 vCPUs (AMD EPYC).", "r²SCAN single point, 11 runs: from 6 s (4 atoms, 486 k-points, light settings) to 29 s (8 atoms, 256 k-points, spin-polarised, light settings) on 4 vCPUs, summing to 2.9 min.", "r²SCAN relaxation, 2 runs (4 atoms, 486 k-points, spin-polarised, 8 steps): 37 to 38 s each on 4 vCPUs.", "r²SCAN relaxation (4 atoms, 2,700 k-points, 6 steps): 22 s on 16 vCPUs (Intel Xeon).", "r²SCAN single point with band energies (4 atoms, 576 k-points, bands at 256 k-points): 30 s on 4 vCPUs (Intel Xeon).", "r²SCAN single point with density of states (4 atoms, 2,000 k-points): 36 s on 4 vCPUs (Intel Xeon).", "r²SCAN+SOC single point with density of states (4 atoms, 2,000 k-points): 35 s on 16 vCPUs (Intel Xeon).", "Together these used 37 vCPU-minutes."]}}